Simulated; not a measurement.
{"property": "hyperfine couplings of a paramagnetic defect, as ESR and ENDOR would see them", "host": "bixbyite Y₂O₃", "formula": "Y2O3", "defect": "Cl on a site of O", "symbol": "Cl_O", "charge": -1, "spin_S": "1", "method": "Every coupling is calculated by DFT, and not measured, in the plane-wave PAW program VASP 6.6.1 (a patched build), with the tensors as in Szász, Hornos, Marsman and Gali (Phys. Rev. B 88, 075202). Each is under its method's name: the screened hybrid HSE06; DD-PBE0, an unscreened hybrid with a share of 1/ε∞ = 0.267 of exact exchange (with ε∞ from r²SCAN in our DFT code); the meta-GGA r²SCAN; or the GGA PBEsol. With less exact exchange a trapped carrier tends to spread further. The cell has 160 sites, on r²SCAN's lattice from our DFT code, with the Γ point alone, a cutoff of 400 eV and the PAW files Cl_GW, O and Y_sv. The starting structure and the spin came from an earlier search over sites, shapes and spins, in r²SCAN and HSE06 in our DFT code. HSE06 relaxed it at that spin, aiming at forces under 0.05 eV/Å. Each method was then made self-consistent at that one structure and spin, from HSE06's orbitals. The contact term includes VASP's perturbative term for the core's polarisation at O, which VASP finds with a GGA's potential in every method. It leaves out the frozen core's polarisation at Cl and Y. No zero-field splitting is given, since this method can't give one for spins on heavier atoms or on separate anions. The calculation is scalar-relativistic, with no spin–orbit coupling, and so has no g shift and no orbital term. It has no vibrations either. Nuclear spins, moments and abundances are from EasySpin's table, after Stone (IAEA INDC(NDS)-0658 and 0650).", "lab_check": "Couplings of a host's own d metal, or of a guest like it, with spin in its d shell are hardly checked, and may be as poor as those of other transition metals. For transition-metal guests' own nuclei, the method missed its check against 28 measured couplings: HSE06's median error in a coupling's size was 39%, with 8 within 30%. DD-PBE0's was 39%, r²SCAN's 51% and PBEsol's 48%. Even the 16 d³ and d⁵ ions of V to Fe, which have little orbital moment, were all too small in size in HSE06, by 30 to 57%. The 5 d⁷ and d⁸ ions of Co, Ni and Cu, whose orbital term is left out, were all too large, by 15 to 216%. For nuclei other than transition-metal guests' own, the method passed its check against 73 measured couplings of 45 centres: HSE06's median error in a coupling's size was 7%, with 65 within 30%. DD-PBE0's was 7%, r²SCAN's 10% and PBEsol's 19%. HSE06's median error in 16 measured quadrupole couplings' sizes was 8%, and 58 of 71 centres had the point group of their source's model. Signs weren't checked, and many of the measured values were read from abstracts or from others' tables. Another 8 measured centres have no finished calculation.", "known_error": "In tests in HSE06 on a few centres, the largest coupling of the atom with the most spin changed by up to 7% in a cell twice as large (5 centres, in SiC, AlN, Si₃N₄ and HfO₂), by up to 3% with a higher cutoff and finer grids (9 centres), and by under 1% when relaxed further (10). In the first two of those tests, weaker couplings changed by up to 11% and 6%. All of those were at the Γ point. For five more centres in smaller cells of InGaZnO₄, In₂O₃ and ZnO, three of them at a mean-value point, the higher cutoff and finer grids changed none by over 4%. In narrower gaps the spin reaches further, and the errors are larger: for Se⁺ in Si, in PBEsol, 512 sites on a mesh changed the nearest Si's coupling by about 20%, and a weaker one by over a factor of two. Each PAW file was tested on a few small radicals or free ions, against all-electron X2C in PySCF in the same functional, with the coupling's operator by our own code. Each isotope below has VASP's error in a for the worst test with s-like spin, and for the worst with pure p or d spin, whose a comes from polarisation alone, where there was such a test. Those errors are percentages of the all-electron HSE06 value, and a positive one lies on the side away from zero. With p or d spin, much of r²SCAN's and PBEsol's difference from HSE06 in a is this error in the core's treatment, so b and the atoms' spins compare the functionals more fairly. The field gradients weren't tested in that way. Quadrupole couplings of B, Zn, Ga, Ge and In may be somewhat off. Searching 61 defects again, with three times the random moves, found a lower state at 7 of their 183 stable charges (4%).", "definitions": "Couplings are for H = S·A·I, with the state's whole spin S, and include the sign of the isotope's magnetic moment. The isotropic part a is the contact term. The axial part b is half of the dipolar principal value of largest size, so an axial tensor has a + 2b along its axis and a − b across it. At g = 2, 28.0 MHz splits a line by 1 mT. Vzz is the electric field gradient's principal value of largest size, and η is |Vxx − Vyy|/|Vzz|. In the methods other than HSE06, b and Vzz are from the principal values whose axes lie nearest to HSE06's. An atom's spin is the net spin, in electrons, of all the space that is nearer to it than to any other atom, so a vacancy's is shared among its neighbours. The parts by angular momentum are those within its PAW sphere, which misses much of a diffuse orbital and can take in some of a neighbour's. Places are in Å from the defect's middle. They and the axes are in the Cartesian frame of the primitive cell below. A small v is a vacancy.", "notes": ["Spin lies in the d shell of Y. Except in high-spin d⁵ and octahedral d³, the missing orbital term can change its couplings by up to a factor of three, or even their sign."], "structure_in_HSE06": {"in_words": "One Cl lies 0.33 Å from a 4-fold site of O, with 4 Y at 2.54 to 2.75 Å and 6 O at 2.90 to 3.20 Å.", "atoms_as_element_x_y_z_spin": ["Cl 0.00 0.00 0.00 0.01", "Y 1.03 -1.07 2.06 0.00", "Y 0.80 2.01 -1.51 0.25", "Y -2.05 -0.74 -1.53 0.27", "Y -1.49 1.77 1.48 0.00", "O -0.57 0.62 -2.78 0.04", "O 1.97 -2.11 0.28 0.00", "O -0.58 0.33 3.01 0.00", "O -3.02 0.67 0.22 0.00", "O -0.64 3.08 -0.10 0.04"]}, "spin_on_all_atoms_by_element": {"HSE06": {"Cl": 0.01, "O": 0.68, "Y": 1.3}, "DD-PBE0": {"Cl": 0.01, "O": 0.69, "Y": 1.3}, "r²SCAN": {"Cl": 0.01, "O": 0.69, "Y": 1.3}, "PBEsol": {"Cl": 0.02, "O": 0.7, "Y": 1.29}}, "isotopes": {"³⁵Cl": {"I": "3/2", "γ/2π_MHz/T": 4.177, "Q_barn": -0.0817, "natural_abundance_percent": 75.78, "tests_on_radicals": {"with s-like spin": {"all_electron_a_in_HSE06_MHz": 75.1, "VASP's_error_percent": {"HSE06": 2, "r²SCAN": -10, "PBEsol": 9}}, "with pure p spin": {"all_electron_a_in_HSE06_MHz": -17.0, "VASP's_error_percent": {"HSE06": -28, "r²SCAN": 82, "PBEsol": -97}}, "VASP's_error_in_b_in_HSE06_percent": 0}}, "⁸⁹Y": {"I": "1/2", "γ/2π_MHz/T": -2.095, "natural_abundance_percent": 100.0, "tests_on_radicals": {"with pure d spin": "none", "with s-like spin": {"all_electron_a_in_HSE06_MHz": -782, "VASP's_error_percent": {"HSE06": 3, "r²SCAN": 4, "PBEsol": 3}}, "VASP's_error_in_b_in_HSE06_percent": 8}}, "¹⁷O": {"I": "5/2", "γ/2π_MHz/T": -5.774, "Q_barn": -0.0256, "natural_abundance_percent": 0.038, "tests_on_radicals": {"with s-like spin": {"all_electron_a_in_HSE06_MHz": -275, "VASP's_error_percent": {"HSE06": 3, "r²SCAN": 15, "PBEsol": 6}}, "with pure p spin": {"all_electron_a_in_HSE06_MHz": -58.8, "VASP's_error_percent": {"HSE06": 5, "r²SCAN": 69, "PBEsol": 19}}, "VASP's_error_in_b_in_HSE06_percent": 2}}}, "about_the_shells": "No symmetry was imposed on the runs. The approximate point group has those of the crystal's operations that keep the nearby atoms within 0.07 Å (0.2 Å in a flexible network, if its bonds match), and the main spins and their couplings within 15%, in HSE06 or on a mesh if one was run. Spins and tensors are averaged over it, since the supercell and its k-point often have less symmetry than the defect. Where they split like nuclei by more than that, the group found is too low. A shell is the nuclei of one element that lie about as far from the defect's middle and whose principal values match within about 5% of the largest, by symmetry or by chance. Its values are their mean, and its place, neighbours and axis are those of one of them. Only the defect's own atoms, those with the most spin and the most strongly coupled are given, and none that lies nearly as close to the defect's image in the next cell. The values are for one frozen structure, whose spin can be gathered on fewer atoms than ESR finds. A real centre that hops or tunnels between like distortions shows their average, and one on another of the host's sites may differ.", "approximate_point_group": "C1", "shells": [{"nucleus": "³⁵Cl", "count": 1, "role": "the defect's own", "place_Å": "0.00 0.00 0.00", "from_the_nearest_atom_with_the_most_spin_Å": 2.66, "neighbours": "4 Y at 2.54 to 2.75 Å and 2 O at 2.90 Å", "spin_on_each_atom": {"HSE06": 0.013, "DD-PBE0": 0.012, "r²SCAN": 0.013, "PBEsol": 0.016}, "spin_in_its_sphere_in_HSE06": {"s": 0.001, "p": 0.002, "d": 0.002}, "isotropic_a_MHz": {"HSE06": 6.26, "DD-PBE0": 6.17, "r²SCAN": 6.55, "PBEsol": 7.93}, "axial_b_MHz": {"HSE06": 0.36, "DD-PBE0": 0.36, "r²SCAN": 0.39, "PBEsol": 0.41}, "principal_values_in_HSE06_MHz": [6.98, 5.97, 5.84], "axis_of_b_in_HSE06": "0.89 0.06 0.46", "quadrupole_coupling_eQVzz/h_MHz": {"HSE06": -4.78, "DD-PBE0": -4.82, "r²SCAN": -5.28, "PBEsol": -4.91}, "η_in_HSE06": 0.88}, {"nucleus": "⁸⁹Y", "count": 1, "role": "the one with the most spin in HSE06", "place_Å": "-2.05 -0.74 -1.53", "neighbours": "5 O at 2.18 to 2.45 Å and 1 Cl at 2.66 Å", "spin_on_each_atom": {"HSE06": 0.271, "DD-PBE0": 0.271, "r²SCAN": 0.267, "PBEsol": 0.251}, "spin_in_its_sphere_in_HSE06": {"s": 0.02, "p": 0.04, "d": 0.133, "f": 0.004}, "isotropic_a_MHz": {"HSE06": -44.4, "DD-PBE0": -44.6, "r²SCAN": -41.9, "PBEsol": -42.8}, "axial_b_MHz": {"HSE06": -2.42, "DD-PBE0": -2.47, "r²SCAN": -2.46, "PBEsol": -2.31}, "principal_values_in_HSE06_MHz": [-49.2, -42.4, -41.5], "axis_of_b_in_HSE06": "0.47 0.56 0.68"}, {"nucleus": "⁸⁹Y", "count": 1, "place_Å": "0.80 2.01 -1.51", "from_the_nearest_atom_with_the_most_spin_Å": 3.96, "neighbours": "5 O at 2.17 to 2.38 Å and 1 Cl at 2.64 Å", "spin_on_each_atom": {"HSE06": 0.247, "DD-PBE0": 0.246, "r²SCAN": 0.246, "PBEsol": 0.232}, "spin_in_its_sphere_in_HSE06": {"s": 0.017, "p": 0.033, "d": 0.128, "f": 0.003}, "isotropic_a_MHz": {"HSE06": -36.2, "DD-PBE0": -36.4, "r²SCAN": -34.4, "PBEsol": -36.8}, "axial_b_MHz": {"HSE06": -1.9, "DD-PBE0": -1.94, "r²SCAN": -1.9, "PBEsol": -1.79}, "principal_values_in_HSE06_MHz": [-40.0, -34.5, -34.2], "axis_of_b_in_HSE06": "-0.58 0.59 -0.57"}, {"nucleus": "⁸⁹Y", "count": 2, "place_Å": "-4.34 -0.98 -4.21", "from_the_nearest_atom_with_the_most_spin_Å": 3.53, "neighbours": "6 O at 2.23 to 2.37 Å", "spin_on_each_atom": {"HSE06": 0.141, "DD-PBE0": 0.141, "r²SCAN": 0.139, "PBEsol": 0.135}, "spin_in_its_sphere_in_HSE06": {"s": 0.006, "p": 0.024, "d": 0.068, "f": 0.004}, "isotropic_a_MHz": {"HSE06": -12.6, "DD-PBE0": -12.7, "r²SCAN": -11.1, "PBEsol": -13.0}, "axial_b_MHz": {"HSE06": -1.64, "DD-PBE0": -1.67, "r²SCAN": -1.74, "PBEsol": -1.55}, "principal_values_in_HSE06_MHz": [-15.8, -11.2, -10.6], "axis_of_b_in_HSE06": "0.72 -0.47 0.52"}, {"nucleus": "⁸⁹Y", "count": 1, "place_Å": "-4.36 -3.52 -1.29", "from_the_nearest_atom_with_the_most_spin_Å": 3.62, "neighbours": "6 O at 2.27 to 2.33 Å", "spin_on_each_atom": {"HSE06": 0.111, "DD-PBE0": 0.11, "r²SCAN": 0.112, "PBEsol": 0.114}, "spin_in_its_sphere_in_HSE06": {"s": 0.006, "p": 0.012, "d": 0.059, "f": 0.003}, "isotropic_a_MHz": {"HSE06": -11.8, "DD-PBE0": -11.8, "r²SCAN": -10.6, "PBEsol": -14.3}, "axial_b_MHz": {"HSE06": -0.73, "DD-PBE0": -0.75, "r²SCAN": -0.7, "PBEsol": -0.71}, "principal_values_in_HSE06_MHz": [-13.3, -11.2, -11.1], "axis_of_b_in_HSE06": "0.58 0.60 -0.55"}, {"nucleus": "⁸⁹Y", "count": 1, "place_Å": "-1.72 4.70 -1.30", "from_the_nearest_atom_with_the_most_spin_Å": 5.45, "neighbours": "6 O at 2.23 to 2.36 Å", "spin_on_each_atom": {"HSE06": 0.119, "DD-PBE0": 0.119, "r²SCAN": 0.116, "PBEsol": 0.115}, "spin_in_its_sphere_in_HSE06": {"s": 0.005, "p": 0.019, "d": 0.055, "f": 0.004}, "isotropic_a_MHz": {"HSE06": -9.55, "DD-PBE0": -9.66, "r²SCAN": -8.12, "PBEsol": -10.4}, "axial_b_MHz": {"HSE06": -1.32, "DD-PBE0": -1.34, "r²SCAN": -1.4, "PBEsol": -1.26}, "principal_values_in_HSE06_MHz": [-12.2, -8.45, -8.01], "axis_of_b_in_HSE06": "-0.56 0.50 0.66"}, {"nucleus": "¹⁷O", "count": 1, "place_Å": "-0.12 5.65 -2.61", "from_the_nearest_atom_with_the_most_spin_Å": 6.76, "neighbours": "4 Y at 2.23 to 2.28 Å", "spin_on_each_atom": {"HSE06": 0.068, "DD-PBE0": 0.069, "r²SCAN": 0.067, "PBEsol": 0.062}, "spin_in_its_sphere_in_HSE06": {"s": 0.002, "p": 0.015}, "isotropic_a_MHz": {"HSE06": -8.19, "DD-PBE0": -8.41, "r²SCAN": -9.25, "PBEsol": -6.92}, "core's_part_of_a_in_HSE06_MHz": 1.19, "axial_b_MHz": {"HSE06": -1.86, "DD-PBE0": -1.9, "r²SCAN": -2.06, "PBEsol": -1.61}, "principal_values_in_HSE06_MHz": [-11.9, -6.44, -6.22], "axis_of_b_in_HSE06": "0.18 0.98 0.08", "quadrupole_coupling_eQVzz/h_MHz": {"HSE06": -0.8, "DD-PBE0": -0.81, "r²SCAN": -0.85, "PBEsol": -0.79}, "η_in_HSE06": 0.79}, {"nucleus": "⁸⁹Y", "count": 1, "place_Å": "-2.10 1.84 -3.84", "from_the_nearest_atom_with_the_most_spin_Å": 3.47, "neighbours": "6 O at 2.23 to 2.38 Å", "spin_on_each_atom": {"HSE06": 0.116, "DD-PBE0": 0.116, "r²SCAN": 0.114, "PBEsol": 0.113}, "spin_in_its_sphere_in_HSE06": {"s": 0.004, "p": 0.018, "d": 0.053, "f": 0.004}, "isotropic_a_MHz": {"HSE06": -8.58, "DD-PBE0": -8.68, "r²SCAN": -7.25, "PBEsol": -9.53}, "axial_b_MHz": {"HSE06": -1.25, "DD-PBE0": -1.27, "r²SCAN": -1.33, "PBEsol": -1.2}, "principal_values_in_HSE06_MHz": [-11.1, -7.5, -7.17], "axis_of_b_in_HSE06": "0.51 0.69 0.52"}], "agreement_between_methods": {"about": "Each is against HSE06. The overlap is 1 − Σ|s − s′|/Σ(|s| + |s′|) over all atoms, and is 1 where their spins are the same. The counts and the mean are over the shells above that have a principal value of 5 MHz or more in HSE06, and the mean is of the changes' sizes, in the principal value whose axis lies nearest to that of HSE06's largest. DD-PBE0 has nearly HSE06's share of exact exchange in this host, so their agreement is little test.", "DD-PBE0": {"overlap_of_the_atoms'_spins": 1.0, "shells_with_the_same_sign_of_a": "8 of 8", "same_strongest_shell": true, "mean_change_in_the_largest_principal_value_percent": 1}, "r²SCAN": {"overlap_of_the_atoms'_spins": 0.99, "shells_with_the_same_sign_of_a": "8 of 8", "same_strongest_shell": true, "mean_change_in_the_largest_principal_value_percent": 8}, "PBEsol": {"overlap_of_the_atoms'_spins": 0.95, "shells_with_the_same_sign_of_a": "8 of 8", "same_strongest_shell": true, "mean_change_in_the_largest_principal_value_percent": 10}}, "host_crystal": {"space_group": "Ia-3", "primitive_cell_Å": ["5.3045 5.3045 5.3045", "5.3045 -5.3045 -5.3045", "-5.3045 5.3045 -5.3045"], "supercell_matrix": [[-1, 1, 0], [0, -1, 1], [1, 2, 1]], "nearest_image_Å": 15}, "run_times": ["a rough start in PBEsol or PBEsol+U, an HSE06 relaxation, and the couplings in HSE06 and then in the three other methods, in VASP (160 atoms): 4,531 s on 32 vCPUs (AMD EPYC)."]}